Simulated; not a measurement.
{"material": "amorphous SiO₂/largely crystalline HfO₂ with an oxide layer of 75% B and 25% Nb", "family": "dipole layers between amorphous silica and largely crystalline hafnia", "design": {"dopant": "Nb", "codopant": "B", "share": 75}, "added_cations_1e14_per_cm2": {"B": 5.44, "Nb": 1.81}, "method": "Learned potentials made this structure. NEP89 quenched the two films, and PET-MAD relaxed them, and then, with every mass set to 25 u, melted the middle of the stack at 5000 K, held it at 3200 K for 4.5 ps, cooled it to 1400 K in 9 ps and then to 100 K, and relaxed it. r²SCAN at 500 eV (PAW, Γ point, dipole correction) then relaxed it for up to 12 steps, towards 0.12 eV/Å. Atoms tagged 0 stayed where the potentials put them, and those tagged 2 moved as one body. The undoped stacks' and crystalline oxides' values were calculated beforehand in the DFT code, with the same PAW files. A threshold shift is the vacuum step of a blank, which is the same stack with a layer of HfO₂, less this stack's.", "check_against_measurements": "This method missed its check: for six elements, differences between mean shifts were 0.32 V off, where 0.25 was allowed and predicting no change gives 0.44. That supports a large change's direction, and not its size. The other quantities are unchecked. No measured shift was compared for B. No measured shift was compared for Nb.", "limits": "There is no silicon channel, gate metal or fixed charge, and the layer was put at the interface by hand. The potentials have no explicit long-range electrostatics. PET-MAD's energies favour large dipoles more than r²SCAN's do, so it probably exaggerates differences between layers. The slab's free faces can set its gap. The melt's height is fixed by an assumed volume for each oxide, which the added thickness mostly repeats.", "note": "This is one small glass. Its step scatters from glass to glass by 0.6 to 1.2 V, depending on the layer, so only the mean of many is a prediction. A state's shares are as the DFT code divides it among the atoms, and another division would give other shares.", "zero_of_the_shifts": "The blank only adds HfO₂ to HfO₂, which should shift nothing, yet its vacuum step lies 0.26 ± 0.05 V from that of the stack with no layer, for an unknown cause. So the zero of these shifts is unsure by about that much, and those from the blank were mostly more negative than the measured ones. This layer's mean shift is negative from the blank and positive from the stack with no layer, so the calculation doesn't show which way it moves a threshold.", "threshold_shift_of_all_cells_V": {"mean": -0.099, "standard_error": 0.079, "cells": 126, "mean_from_the_stack_with_no_layer": 0.168}, "r2SCAN": {"vacuum_step_hafnia_less_silica_eV": -1.083, "slab_gap_eV": 2.769, "highest_filled_state_shares": {"Si": 0.0, "O": 0.95, "Hf": 0.05, "B": 0.0, "Nb": 0.0}, "lowest_empty_state_shares": {"Si": 0.02, "O": 0.31, "Hf": 0.03, "B": 0.0, "Nb": 0.64}, "threshold_shift_V": -0.938, "largest_force_left_eV_per_angstrom": 0.104, "dopants": {"B": {"effective_coordination_number": 2.92, "oxygen_bond_angstrom": 1.371, "share_of_its_oxygens_on_Si": 0.29, "share_of_its_oxygens_on_Hf": 0.71}, "Nb": {"effective_coordination_number": 4.47, "oxygen_bond_angstrom": 1.923, "share_of_its_oxygens_on_Si": 0.55, "share_of_its_oxygens_on_Hf": 0.64}}, "Si_O_Si_bridges": 40, "oxygens_on_one_Si": 16, "O_O_bonds": 0}, "structure_from_the_learned_potentials": {"cell_angstrom": [10.5, 10.5, 29.0], "elements": "Si O Si O Si O Si Si O O O Si O Si O O O Si O O O O Si O Si O O O O Si O O O O O O Si Si Si Si Si O O O O O Si O O O O O O O O O Si O O O Si Si O O O Si O Si O O Si Si O O Hf Hf O O Hf O Hf O O O O Hf Hf O Hf O Hf O O Hf O O O O O Hf O Hf O O O O Hf O O O O Hf O O Hf O O Hf Hf O O Hf O Hf Hf O Hf O O O Hf O O O Hf O O O O O O Hf Hf O O O B O O O O O B O B O Nb B Nb B B O O O O O", "tags": "0101000011111101111111011001100100101110100001111000001000010100110100101212211221211221122211122111212111112212111122111222121212212212221212221111111111111111111111", "positions_angstrom": [[3.743, 9.258, 7.369], [4.528, 2.8, 11.32], [0.996, 9.025, 6.527], [1.601, 9.798, 10.442], [5.669, 6.847, 7.535], [3.729, 0.395, 7.582], [1.188, 6.043, 6.208], [9.689, 3.949, 5.976], [6.057, 9.361, 11.262], [10.452, 6.695, 13.988], [5.973, 4.172, 12.93], [8.728, 0.923, 9.339], [1.669, 7.109, 10.172], [1.752, 5.52, 10.67], [6.398, 7.084, 8.96], [5.168, 6.719, 15.121], [4.15, 0.067, 10.656], [7.134, 5.22, 12.493], [0.382, 4.821, 10.076], [8.444, 9.901, 9.792], [6.678, 6.669, 13.032], [2.475, 1.916, 10.015], [3.985, 4.706, 6.329], [6.347, 2.415, 19.136], [2.593, 0.536, 10.887], [5.349, 4.508, 5.403], [6.988, 3.467, 7.237], [9.309, 1.689, 10.662], [8.459, 10.184, 15.041], [10.188, 5.199, 8.642], [9.614, 4.097, 7.604], [7.951, 7.52, 15.072], [8.946, 6.193, 8.926], [3.477, 3.138, 6.568], [1.768, 5.6, 12.34], [4.702, 2.614, 8.649], [5.73, 2.675, 12.364], [6.448, 7.467, 14.418], [3.69, 3.025, 9.959], [4.295, 1.884, 7.265], [8.478, 1.565, 12.044], [2.595, 9.152, 6.219], [4.532, 5.652, 7.579], [8.241, 4.316, 5.271], [0.747, 9.041, 8.138], [2.985, 4.541, 10.115], [1.494, 6.196, 13.854], [8.092, 7.801, 10.964], [8.508, 4.658, 13.17], [8.18, 1.117, 6.233], [0.695, 7.567, 5.86], [9.844, 1.242, 8.242], [0.072, 10.287, 6.039], [0.232, 5.026, 5.39], [8.177, 10.436, 12.3], [2.716, 5.594, 5.804], [6.854, 4.629, 6.085], [5.634, 1.477, 6.452], [7.288, 1.22, 8.643], [7.078, 2.238, 11.595], [9.772, 1.103, 6.591], [7.653, 9.367, 11.1], [5.046, 8.304, 7.032], [3.22, 8.6, 8.762], [7.299, 5.366, 10.875], [7.685, 6.62, 9.895], [6.85, 6.189, 6.595], [1.735, 8.564, 9.392], [0.929, 5.877, 7.819], [10.278, 2.436, 5.792], [5.172, 8.18, 18.587], [7.044, 1.832, 7.147], [8.859, 8.982, 17.846], [3.011, 2.98, 21.716], [5.179, 0.924, 18.44], [1.762, 6.472, 23.303], [5.865, 4.727, 23.727], [4.021, 1.248, 20.113], [2.511, 10.199, 19.59], [0.616, 4.723, 23.729], [1.763, 2.975, 23.303], [4.031, 2.732, 18.032], [8.26, 2.974, 21.717], [6.647, 3.573, 16.699], [9.402, 4.693, 20.107], [9.674, 8.223, 22.199], [7.012, 2.975, 23.303], [10.076, 0.915, 16.349], [2.729, 3.091, 19.588], [0.618, 8.223, 23.723], [4.425, 8.227, 22.198], [5.539, 9.976, 21.913], [4.234, 4.554, 19.988], [6.393, 0.345, 14.843], [5.592, 1.563, 13.547], [0.617, 1.225, 23.726], [8.259, 6.478, 21.716], [3.192, 0.245, 17.662], [9.102, 2.334, 13.351], [8.516, 6.333, 19.431], [3.058, 4.728, 23.675], [2.727, 6.34, 19.562], [0.288, 6.471, 21.913], [6.832, 8.019, 18.577], [0.763, 10.078, 18.439], [4.636, 6.987, 19.473], [0.248, 8.166, 18.246], [2.956, 10.203, 15.309], [0.29, 2.975, 21.912], [3.009, 9.974, 21.715], [0.366, 9.292, 13.575], [9.675, 4.723, 22.2], [0.229, 8.344, 16.167], [6.87, 10.327, 17.954], [0.031, 1.494, 18.232], [0.995, 3.213, 17.611], [8.309, 1.228, 23.674], [1.761, 9.973, 23.3], [2.387, 9.554, 13.551], [1.515, 1.494, 19.719], [9.753, 6.104, 17.777], [9.675, 1.226, 22.199], [5.867, 1.225, 23.728], [7.011, 6.476, 23.302], [8.12, 3.132, 19.68], [3.059, 8.225, 23.673], [5.405, 4.193, 18.226], [3.059, 1.227, 23.668], [1.647, 4.744, 19.695], [8.306, 4.726, 23.671], [4.425, 4.726, 22.2], [9.348, 1.546, 19.857], [8.31, 8.226, 23.675], [8.259, 9.977, 21.717], [0.292, 4.725, 16.587], [5.538, 2.976, 21.914], [3.01, 6.476, 21.716], [5.868, 8.228, 23.726], [4.658, 9.531, 19.311], [0.286, 9.974, 21.913], [9.708, 7.846, 20.0], [4.427, 1.225, 22.197], [7.013, 9.975, 23.304], [5.538, 6.477, 21.912], [1.786, 5.269, 15.217], [1.975, 6.776, 17.554], [7.587, 9.183, 18.12], [2.54, 7.408, 14.32], [4.123, 5.33, 17.111], [6.015, 9.034, 14.317], [2.283, 0.704, 12.461], [7.022, 4.974, 19.176], [7.744, 2.82, 16.746], [4.41, 8.129, 17.129], [8.914, 0.75, 15.776], [4.965, 0.609, 16.267], [9.715, 8.353, 14.72], [4.717, 9.613, 11.463], [3.522, 6.737, 16.127], [9.123, 3.657, 13.874], [3.626, 0.157, 16.371], [9.736, 3.931, 15.079], [3.949, 8.996, 12.404], [1.935, 8.215, 19.692], [8.778, 2.961, 17.664], [7.814, 1.692, 15.877]]}, "structure_after_r2SCAN": {"cell_angstrom": [10.5, 10.5, 29.0], "elements": "Si O Si O Si O Si Si O O O Si O Si O O O Si O O O O Si O Si O O O O Si O O O O O O Si Si Si Si Si O O O O O Si O O O O O O O O O Si O O O Si Si O O O Si O Si O O Si Si O O Hf Hf O O Hf O Hf O O O O Hf Hf O Hf O Hf O O Hf O O O O O Hf O Hf O O O O Hf O O O O Hf O O Hf O O Hf Hf O O Hf O Hf Hf O Hf O O O Hf O O O Hf O O O O O O Hf Hf O O O B O O O O O B O B O Nb B Nb B B O O O O O", "tags": "0101000011111101111111011001100100101110100001111000001000010100110100101212211221211221122211122111212111112212111122111222121212212212221212221111111111111111111111", "positions_angstrom": [[3.743, 9.258, 7.369], [4.434, 2.73, 11.301], [0.996, 9.025, 6.527], [1.593, 9.748, 10.449], [5.669, 6.847, 7.535], [3.729, 0.395, 7.582], [1.188, 6.043, 6.208], [9.689, 3.949, 5.976], [5.978, 9.245, 11.034], [10.402, 6.444, 13.776], [5.945, 3.985, 12.882], [8.719, 0.839, 9.298], [1.663, 7.068, 10.124], [1.778, 5.458, 10.542], [6.398, 7.084, 8.96], [5.103, 6.447, 14.967], [4.124, 0.082, 10.546], [7.07, 5.028, 12.361], [0.386, 4.761, 10.033], [8.408, 9.794, 9.666], [6.518, 6.472, 12.825], [2.425, 1.908, 9.918], [3.985, 4.706, 6.329], [6.27, 2.075, 18.603], [2.573, 0.547, 10.804], [5.349, 4.508, 5.403], [6.988, 3.467, 7.237], [9.297, 1.562, 10.63], [8.421, 9.95, 14.74], [10.188, 5.199, 8.642], [9.614, 4.097, 7.604], [7.861, 7.295, 14.831], [8.946, 6.193, 8.926], [3.477, 3.138, 6.568], [1.817, 5.426, 12.174], [4.702, 2.614, 8.649], [5.677, 2.5, 12.291], [6.352, 7.245, 14.217], [3.666, 2.995, 9.913], [4.295, 1.884, 7.265], [8.388, 1.457, 11.953], [2.595, 9.152, 6.219], [4.532, 5.652, 7.579], [8.241, 4.316, 5.271], [0.747, 9.041, 8.138], [3.006, 4.518, 9.961], [1.439, 5.991, 13.64], [8.06, 7.72, 10.96], [8.463, 4.536, 13.029], [8.18, 1.117, 6.233], [0.695, 7.567, 5.86], [9.844, 1.242, 8.242], [0.072, 10.287, 6.039], [0.232, 5.026, 5.39], [8.045, 10.34, 12.168], [2.716, 5.594, 5.804], [6.854, 4.629, 6.085], [5.634, 1.477, 6.452], [7.288, 1.22, 8.643], [7.016, 2.152, 11.453], [9.772, 1.103, 6.591], [7.579, 9.279, 10.967], [5.046, 8.304, 7.032], [3.22, 8.6, 8.762], [7.269, 5.228, 10.75], [7.662, 6.551, 9.877], [6.85, 6.189, 6.595], [1.732, 8.533, 9.374], [0.929, 5.877, 7.819], [10.278, 2.436, 5.792], [5.006, 7.972, 18.213], [7.044, 1.832, 7.147], [8.685, 8.787, 17.393], [2.9, 2.65, 21.274], [4.985, 0.697, 17.942], [1.651, 6.141, 22.86], [5.754, 4.396, 23.284], [3.889, 1.006, 19.658], [2.36, 9.916, 19.196], [0.504, 4.392, 23.287], [1.652, 2.644, 22.86], [3.914, 2.49, 17.573], [8.149, 2.643, 21.275], [6.651, 3.423, 16.294], [9.275, 4.388, 19.667], [9.563, 7.892, 21.756], [6.901, 2.644, 22.861], [10.075, 0.733, 15.941], [2.586, 2.804, 19.15], [0.507, 7.892, 23.281], [4.314, 7.896, 21.756], [5.428, 9.645, 21.471], [4.135, 4.279, 19.547], [6.304, 0.061, 14.752], [5.589, 1.327, 13.4], [0.506, 0.894, 23.283], [8.148, 6.147, 21.274], [2.941, 0.05, 17.291], [9.053, 2.222, 13.225], [8.341, 6.031, 19.069], [2.947, 4.397, 23.232], [2.688, 6.015, 19.086], [0.177, 6.14, 21.471], [6.629, 7.758, 17.978], [0.58, 9.799, 18.117], [4.523, 6.942, 19.316], [0.085, 7.887, 17.884], [2.653, 9.945, 14.985], [0.179, 2.644, 21.47], [2.898, 9.643, 21.273], [0.201, 9.034, 13.177], [9.564, 4.392, 21.757], [0.179, 8.196, 15.821], [6.576, 9.936, 16.997], [-0.054, 1.228, 17.858], [0.998, 2.965, 17.367], [8.198, 0.897, 23.232], [1.65, 9.642, 22.858], [2.208, 9.387, 13.189], [1.381, 1.206, 19.379], [9.556, 5.883, 17.424], [9.564, 0.894, 21.757], [5.756, 0.894, 23.286], [6.9, 6.145, 22.859], [7.998, 2.829, 19.269], [2.948, 7.894, 23.231], [5.317, 3.905, 17.792], [2.948, 0.896, 23.226], [1.554, 4.494, 19.383], [8.195, 4.395, 23.229], [4.314, 4.395, 21.757], [9.202, 1.228, 19.427], [8.199, 7.895, 23.232], [8.148, 9.646, 21.275], [0.342, 4.59, 16.428], [5.428, 2.644, 21.472], [2.899, 6.144, 21.274], [5.757, 7.897, 23.283], [4.6, 9.387, 18.836], [0.175, 9.643, 21.471], [9.519, 7.581, 19.589], [4.316, 0.894, 21.755], [6.902, 9.644, 22.862], [5.427, 6.146, 21.469], [1.854, 5.032, 14.928], [1.638, 6.314, 17.151], [7.382, 8.88, 17.435], [2.458, 7.238, 14.072], [3.924, 5.181, 17.016], [5.872, 8.786, 14.122], [2.26, 0.686, 12.377], [6.857, 4.669, 18.848], [7.738, 2.642, 16.358], [4.03, 7.867, 16.876], [8.896, 0.554, 15.4], [4.627, 0.497, 15.829], [9.614, 8.141, 14.415], [4.652, 9.53, 11.26], [3.385, 6.468, 15.772], [9.11, 3.546, 13.728], [3.335, -0.012, 15.987], [9.78, 3.821, 14.885], [3.845, 8.857, 12.129], [1.836, 7.898, 19.187], [8.748, 2.748, 17.304], [7.798, 1.499, 15.524]]}, "run_times": ["melt and quench of 2 cells with the learned potential PET-MAD, 64 runs (166 atoms): 2,622 to 7,358 s each on 4 vCPUs (AMD EPYC, Intel Xeon).", "r²SCAN relaxation, 128 runs (166 atoms): 108 to 1,376 s each on 16 vCPUs (AMD EPYC, Intel Xeon).", "HSE06 single point, 4 runs (166 atoms): 600 to 848 s each on 16 vCPUs (AMD EPYC, Intel Xeon)."]}